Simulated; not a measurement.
{"formula": "Sc2BiTe", "space_group": "Pbcm", "property": "plasma frequency and Fermi velocity", "method": {"name": "r²SCAN+rVV10", "program": "The DFT code and BoltzTraP2 26.3.1", "known_error": "In our tests on 28 metals, its plasma frequencies missed the measured ones by 13% in the median and were mostly too high, most of all in the magnets Fe and FeSn, at 1.7 and 2.6 times the measured."}, "notes": ["BoltzTraP2 interpolated the bands from 588 irreducible k-points. The sums over the Fermi surface are at 300 K, without spin–orbit coupling. The plasma frequency is Drude's, unscreened. All electrons are taken to have one mean free path λ, which isn't calculated. Correlations that make electrons heavier are left out."], "structure": {"cell": {"a": 8.436, "b": 7.302, "c": 6.858}, "sites": [["Sc", "4c", 0.1257, 0.25, 0], ["Sc", "4c", 0.6237, 0.25, 0], ["Bi", "4d", 0.3737, 0.0831, 0.25], ["Te", "4d", 0.1239, 0.5837, 0.25]], "relaxed_in": "r²SCAN+rVV10", "starting_structure": "a calculated one from the Open Quantum Materials Database"}, "values": {"plasma_frequency_eV": 3.0, "rms_fermi_velocity_1e5_m_per_s": 4.35, "resistivity_times_mean_free_path_1e-16_ohm_m2": 24.1, "lowest_plasma_frequency_eV": 2.55, "highest_plasma_frequency_eV": 3.64, "resistivity_times_mean_free_path_along_best_axis_1e-16_ohm_m2": 16.2, "resistivity_times_mean_free_path_along_worst_axis_1e-16_ohm_m2": 33.6}, "ground_state": {"method": "r²SCAN+rVV10", "program": "dft", "energy_above_hull_meV_per_atom": 0, "magnetic_order": "none"}, "notes_on_the_results": {"notes": ["The plasma frequency is 3.64 eV along c, 2.69 along b and 2.55 along a, with a root mean square of 3.00. On their own k-mesh, these sums have 0.48 states per eV and atom at the Fermi level.", "The resistivity times λ is 16.2 × 10⁻¹⁶ Ω m² along c, 30.2 along b and 33.6 along a, with a harmonic mean of 24.1."]}, "run_times": {"this_property": ["r²SCAN+rVV10 single point with band energies, 7 runs (16 atoms, 120 k-points): from 26 s (bands at 45 k-points) to 50 s (bands at 588 k-points) on 16 vCPUs (AMD EPYC), summing to 4.2 min.", "BoltzTraP2, band interpolation and Boltzmann transport, 4 runs (16 atoms, 9 bands): from 2 s (45 irreducible k-points) to 4 s (588 irreducible k-points) on 4 vCPUs (AMD EPYC), summing to 12 s.", "Together these used 69 vCPU-minutes."]}}